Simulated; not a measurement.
{"series": "Guests put into the same voids of amorphous W₄N, in which only the guest changes", "guest": "Au", "host": "amorphous W₄N", "what": "One extra Au atom, put in turn into each cell's roomiest void and the roomiest that lies 4.5 Å or more from that, and the lowest way that was found out of the place in which it comes to rest. That can be the site of a host atom, which it has pushed away. These are single hops, often uphill or with neighbours moving too, and not a path across the film.", "method": "Plane-wave PAW DFT in our DFT code, in neutral cells at the host's own lattice, with a Gaussian smearing of 0.1 eV and no vibrational terms. r²SCAN relaxed the atoms to about 0.025 eV/Å, and ran climbing-image elastic bands to 0.06, at the one k-point (¼, ¼, ¼) and without the program's default test that a top has only one unstable direction. Its energies are single points with a search for lower electronic states, on a shifted 2×2×2 mesh, with a smooth cutoff centred on 510 eV, and are extrapolated to no smearing. PBEsol and RPBE have the same structures, scaled to the host's volume in that functional, with no relaxation or search of their own, so a very low barrier can come out negative. They start from r²SCAN's state, or for a foreign guest from V to Ni afresh, with a moment on it.", "search": "The learned potential PET-MAD-S 1.6 let the guest fall, up to six times, to any lower state that it found within 2 Å or behind a barrier under 0.3 eV. It then pulled it in up to 16 directions until it rested in a well 2 Å or more away, and relaxed up to six of those paths. r²SCAN ran up to four of the lowest. From r²SCAN's start, another learned potential then made bands to up to 32 points around the guest, and r²SCAN ran up to three of the lowest. Where r²SCAN met a lower start, both searches proposed again from there, for up to six rounds in all. r²SCAN's lowest band from the last start that moves the guest 1.8 Å or more is given, with any that ends in a well preferred.", "definitions": "The solution energy is the cell's with the guest, less the host's and that of an atom of the guest's element. Where the host relaxed to a lower state once the guest was taken out, that state is the reference (host_settled_by_eV). The barrier is the path's top over its start, and the top over the element is the sum of those two. Any settling of the glass along the path counts in its top and end. Where the guest's resting place includes the chief moves of a still lower state, which the same cell reached once a guest was taken out in another run, that one is the reference (host_settled_in_another_run_by_eV). An element's reference is its crystal, relaxed in each functional: face-centred cubic Au. A rate is (kT/h) exp(−barrier/kT), with that prefactor assumed, for a guest that is already at the start. It ignores the hop back, and so is no rate of diffusion. Neighbours lie within 0.45 Å of the sum of the two covalent radii. Charges and volumes are Bader's, and are null where the program warned of unstable basins at or beside the guest, and for Be, whose charges proved erratic. Moments are Hirshfeld's, and in a host that is otherwise no magnet a small one on the cell alone may be an artefact. atoms_near lists those within 3.6 Å of the guest, by their x, y and z from it in Å. band is at the one k-point, and gives each image's distance of the guest from its start in Å, and its energy in eV. Of the other bands, an unfinished one was usually stopped as too high, so its top is no saddle, and one to no well ends under 0.05 eV below its top. band's_warnings are the program's own codes. estimated_change_at_a_relaxed_volume_eV comes from the pressures and the bulk modulus, and isn't included in any value.", "lab_check": "This missed its check. It rests on three loose measurements of Cu's activation energy, with a mark of 25% on average. The last probably includes the energy of solution, and our mean top over the element is 58% under it. We found no value that we could use for amorphous Ta–N, Ta–Si–N, Ti–Si–N, W–N or a carbide. In 32 scored cases in metallic glasses the same barrier was on average 53% off, and too low in all. So these single hops' barriers and rates shouldn't be taken for those of long-range diffusion. No solution energy was checked.", "known_errors": "Sites differ, so in nitrides and carbides a case's mean solution energy has a standard error of about 0.24 eV (34% of its typical size), and its mean barrier one of 0.23 eV (18%). In other hosts those are 0.16 eV (26%) and 0.18 eV (16%). A missed path leaves a barrier too high, and a missed site leaves a solution energy too high and usually its barrier too low. A settling of the glass that no run exposed counts as binding, and leaves a solution energy too low. The later rounds of the search lowered the first round's top by over 0.1 eV in 161 of 791 voids. In 5% of hops the motion across the top is chiefly the host's, so the barrier of the guest's own step may differ. In 15 cases, a search twice as hard from another seed moved 90 solution energies by a mean of 0.24 eV (31% of their mean size): 22 down and 14 up by over 0.1 eV, and at worst by 2.0. It moved 88 barriers by a mean of 0.29 eV (22% of their mean size): 22 down and 24 up by over 0.1 eV, and at worst by 2.5. It moved those 15 cases' mean barriers by a mean of 0.16 eV (12% of their mean size). Going from the one k-point to the mesh moved 1309 barriers of voids and vacancies by a mean of 0.05 eV (5% of their mean size), and a 3×3×3 mesh then moved 16 voids' barriers by a mean of 0.02 eV (1% of their mean size). VASP's r²SCAN, on the same structures, differed from 23 barriers by a mean of 0.005 eV (0.5% of their mean size). The test of a top's order left 13 voids' barriers unchanged, 12 of them in metallic glasses. Three more, in trial cells of nitrides, gave no comparison, as the repeat found a lower start. No larger cell was tried.", "the_host": {"cells": "3 periodic cells with no surface, chosen from four or five for a low energy and no strong Bragg peak, though so small a cell can be partly ordered or demixed. Learned potentials quenched them from the melt (NEP89, under 1 GPa, at about 200 and 600 K/ps; PET-MAD-S 1.6 at about 1000 K/ps), with springs to keep hot anions from pairing. The learned PET-MAD-S 1.6 annealed each briefly and kept whichever of 550 or more local disturbances, swaps of unlike atoms among them, lowered it, and r²SCAN relaxed it to about zero stress. Such a glass can still settle further, and a deposited film can be more porous, less pure or crystalline.", "atoms_in_a_cell": {"N": 20, "W": 80}, "in_r²SCAN_without_spin": {"density_g_cm3": 17.42, "one_cell's_rough_bulk_modulus_GPa": 300, "states_at_the_Fermi_level_per_eV_and_atom": 0.53, "mean_Bader_charges_e": {"N": -1.56, "W": 0.39}}}, "over_the_voids": {"solution_energy_eV": {"count": 6, "r²SCAN's_range": [-0.2, 2.78], "r²SCAN's_standard_error": 0.47, "methods'_agreement_beyond_0.05_eV": {"on_each_member's_sign": {"agree": 4, "disagree": 1, "too_close_to_tell": 1}, "on_each_pair's_order": {"agree": 14, "disagree": 0, "too_close_to_tell": 1}}}, "barrier_eV": {"count": 6, "r²SCAN's_range": [1.52, 2.6], "r²SCAN's_standard_error": 0.19, "methods'_agreement_beyond_0.05_eV": {"on_each_member's_sign": {"agree": 6, "disagree": 0}, "on_each_pair's_order": {"agree": 12, "disagree": 1, "too_close_to_tell": 2}}}, "top_over_the_element_eV": {"count": 6, "r²SCAN's_range": [1.85, 4.39], "r²SCAN's_standard_error": 0.41, "methods'_agreement_beyond_0.05_eV": {"on_each_member's_sign": {"agree": 6, "disagree": 0}, "on_each_pair's_order": {"agree": 15, "disagree": 0}}}}, "voids": [{"cell": 1, "doubts": ["Some of these results are doubtful; see the notes after them."], "solution_energy_eV": {"r²SCAN": 1.68, "PBEsol": 1.57, "RPBE": 1.52}, "barrier_eV": {"r²SCAN": 2.19, "PBEsol": 2.04, "RPBE": 1.96}, "top_over_the_element_eV": {"r²SCAN": 3.88, "PBEsol": 3.61, "RPBE": 3.48}, "end_over_start_eV": {"r²SCAN": 2.15, "PBEsol": 2.06, "RPBE": 1.95}, "log10_of_the_hop's_rate_per_s": {"100 °C": {"r²SCAN": -16.7, "PBEsol": -14.7, "RPBE": -13.5, "spread": 3.2}, "400 °C": {"r²SCAN": -3.3, "PBEsol": -2.1, "RPBE": -1.5, "spread": 1.8}}, "in_r²SCAN": {"start's_distance_from_the_void_Å": 0.8, "at_the_start": {"neighbours": {"W": {"count": 10, "shortest_Å": 2.56, "mean_Å": 2.73}}, "charge_e": -1.26, "volume_Å³": 18.1, "moment_μB": 0.0}, "host_atoms_displaced_over_1_Å_at_the_start": {"N": 2}, "rise_in_the_cell's_pressure_on_insertion_GPa": 4.21, "estimated_change_at_a_relaxed_volume_eV": {"solution_energy": -0.28, "barrier": -0.03}, "at_the_top": {"neighbours": {"W": {"count": 9, "shortest_Å": 2.55, "mean_Å": 2.8}}, "charge_e": -1.08, "volume_Å³": 19.1, "moment_μB": 0.0}, "moving_most_across_the_top": "the guest", "at_the_end": {"neighbours": {"W": {"count": 9, "shortest_Å": 2.55, "mean_Å": 2.78}}, "charge_e": -1.15, "volume_Å³": 19.3, "moment_μB": 0.0}, "jump_Å": 1.84, "neighbours_left_behind": 4, "other_atoms_that_moved_over_1_Å": ["N 1.5", "W 1.4"], "band": [[0.0, 0.0], [0.1, 0.38], [0.1, 0.91], [0.1, 1.03], [0.1, 0.98], [0.2, 1.07], [0.3, 1.42], [0.5, 1.67], [0.9, 2.09], [1.4, 2.32], [1.8, 2.26]], "other_bands'_tops_eV": ["3.14 (unfinished)", "3.43 (unfinished)", "3.62 (unfinished)", "4.75 (unfinished)"], "moved_with_spin": false, "rise_in_the_cell's_pressure_from_start_to_top_GPa": 0.25}, "notes_on_the_results": {"doubts": ["The end lies under 0.05 eV below the top, on the band or in the single points, so the guest may fall straight back."]}}, {"cell": 1, "took_the_site_of_a_host_atom": "W", "solution_energy_eV": {"r²SCAN": 1.9, "PBEsol": 1.82, "RPBE": 1.75}, "barrier_eV": {"r²SCAN": 1.63, "PBEsol": 1.54, "RPBE": 1.45}, "top_over_the_element_eV": {"r²SCAN": 3.54, "PBEsol": 3.36, "RPBE": 3.2}, "end_over_start_eV": {"r²SCAN": 0.93, "PBEsol": 0.89, "RPBE": 0.93}, "log10_of_the_hop's_rate_per_s": {"100 °C": {"r²SCAN": -9.2, "PBEsol": -8.0, "RPBE": -6.7, "spread": 2.5}, "400 °C": {"r²SCAN": 0.9, "PBEsol": 1.6, "RPBE": 2.3, "spread": 1.4}}, "in_r²SCAN": {"start's_distance_from_the_void_Å": 3.2, "at_the_start": {"neighbours": {"N": {"count": 1, "shortest_Å": 2.48, "mean_Å": 2.48}, "W": {"count": 11, "shortest_Å": 2.51, "mean_Å": 2.98}}, "charge_e": -0.77, "volume_Å³": 18.9, "moment_μB": 0.0}, "host_atoms_displaced_over_1_Å_at_the_start": {"N": 1, "W": 2}, "rise_in_the_cell's_pressure_on_insertion_GPa": 4.13, "estimated_change_at_a_relaxed_volume_eV": {"solution_energy": -0.27, "barrier": -0.1}, "at_the_top": {"neighbours": {"W": {"count": 9, "shortest_Å": 2.51, "mean_Å": 2.87}}, "charge_e": -0.91, "volume_Å³": 19.8, "moment_μB": 0.0}, "moving_most_across_the_top": "the guest", "at_the_end": {"neighbours": {"N": {"count": 1, "shortest_Å": 2.39, "mean_Å": 2.39}, "W": {"count": 9, "shortest_Å": 2.55, "mean_Å": 2.8}}, "charge_e": -0.97, "volume_Å³": 18.9, "moment_μB": 0.0}, "jump_Å": 2.34, "neighbours_left_behind": 7, "other_atoms_that_moved_over_1_Å": ["W 2.3", "N 1.2", "N 1.2"], "band": [[0.0, 0.0], [0.1, 0.22], [0.3, 0.34], [0.5, 0.66], [0.8, 0.59], [0.9, 0.82], [0.8, 1.36], [1.2, 1.5], [1.7, 1.76], [2.1, 1.3], [2.3, 1.02]], "other_bands'_tops_eV": ["2.83 (unfinished)", "5.57 (unfinished)", "6.44 (unfinished)"], "moved_with_spin": false, "rise_in_the_cell's_pressure_from_start_to_top_GPa": 0.76}}, {"cell": 2, "solution_energy_eV": {"r²SCAN": 2.78, "PBEsol": 2.69, "RPBE": 2.64}, "barrier_eV": {"r²SCAN": 1.52, "PBEsol": 1.48, "RPBE": 1.45}, "top_over_the_element_eV": {"r²SCAN": 4.31, "PBEsol": 4.17, "RPBE": 4.09}, "end_over_start_eV": {"r²SCAN": 0.26, "PBEsol": 0.24, "RPBE": 0.31}, "log10_of_the_hop's_rate_per_s": {"100 °C": {"r²SCAN": -7.7, "PBEsol": -7.1, "RPBE": -6.6, "spread": 1.1}, "400 °C": {"r²SCAN": 1.7, "PBEsol": 2.1, "RPBE": 2.3, "spread": 0.6}}, "host_settled_in_another_run_by_eV": {"r²SCAN": 0.21}, "in_r²SCAN": {"start's_distance_from_the_void_Å": 0.9, "at_the_start": {"neighbours": {"W": {"count": 9, "shortest_Å": 2.47, "mean_Å": 2.74}}, "charge_e": -1.13, "volume_Å³": 18.4, "moment_μB": 0.0}, "host_atoms_displaced_over_1_Å_at_the_start": {"N": 1, "W": 1}, "rise_in_the_cell's_pressure_on_insertion_GPa": 4.73, "estimated_change_at_a_relaxed_volume_eV": {"solution_energy": -0.49, "barrier": -0.06}, "at_the_top": {"neighbours": {"W": {"count": 9, "shortest_Å": 2.48, "mean_Å": 2.81}}, "charge_e": -1.06, "volume_Å³": 19.0, "moment_μB": 0.0}, "moving_most_across_the_top": "the guest", "at_the_end": {"neighbours": {"W": {"count": 9, "shortest_Å": 2.45, "mean_Å": 2.66}}, "charge_e": -1.37, "volume_Å³": 18.1, "moment_μB": 0.0}, "jump_Å": 3.16, "neighbours_left_behind": 6, "other_atoms_that_moved_over_1_Å": ["N 1.2"], "band": [[0.0, 0.0], [0.1, 0.42], [0.3, 0.39], [0.8, 0.4], [1.4, 0.8], [1.9, 1.16], [2.4, 1.38], [2.9, 0.82], [3.0, 0.19], [3.1, 0.18], [3.2, 0.19]], "band's_warnings": ["neb_end_point"], "other_bands'_tops_eV": ["1.43", "1.46", "1.59 (unfinished)", "1.67 (unfinished)", "1.99 (unfinished)", "2.17 (unfinished)"], "moved_with_spin": false, "rise_in_the_cell's_pressure_from_start_to_top_GPa": 0.33}}, {"cell": 2, "solution_energy_eV": {"r²SCAN": 1.79, "PBEsol": 1.64, "RPBE": 1.54}, "barrier_eV": {"r²SCAN": 2.6, "PBEsol": 2.61, "RPBE": 2.63}, "top_over_the_element_eV": {"r²SCAN": 4.39, "PBEsol": 4.26, "RPBE": 4.17}, "end_over_start_eV": {"r²SCAN": 1.87, "PBEsol": 1.82, "RPBE": 1.84}, "log10_of_the_hop's_rate_per_s": {"100 °C": {"r²SCAN": -22.3, "PBEsol": -22.4, "RPBE": -22.6, "spread": 0.3}, "400 °C": {"r²SCAN": -6.3, "PBEsol": -6.4, "RPBE": -6.5, "spread": 0.2}}, "in_r²SCAN": {"start's_distance_from_the_void_Å": 0.9, "at_the_start": {"neighbours": {"W": {"count": 10, "shortest_Å": 2.58, "mean_Å": 2.88}}, "charge_e": -0.81, "volume_Å³": 18.2, "moment_μB": 0.0}, "host_atoms_displaced_over_1_Å_at_the_start": {"N": 2, "W": 1}, "rise_in_the_cell's_pressure_on_insertion_GPa": 4.68, "estimated_change_at_a_relaxed_volume_eV": {"solution_energy": -0.34, "barrier": -0.01}, "at_the_top": {"neighbours": {"W": {"count": 9, "shortest_Å": 2.65, "mean_Å": 2.82}}, "charge_e": -0.92, "volume_Å³": 19.1, "moment_μB": 0.0}, "moving_most_across_the_top": "W, 2.7 Å from the guest", "at_the_end": {"neighbours": {"W": {"count": 12, "shortest_Å": 2.74, "mean_Å": 3.03}}, "charge_e": -0.75, "volume_Å³": 20.0, "moment_μB": 0.0}, "jump_Å": 1.98, "neighbours_left_behind": 3, "other_atoms_that_moved_over_1_Å": ["W 2.4", "W 1.9", "N 1.3", "W 1.3", "W 1.2", "N 1.1"], "band": [[0.0, 0.0], [0.3, 0.3], [0.5, 0.63], [0.2, 0.17], [0.8, 0.9], [1.1, 2.01], [1.4, 2.58], [1.8, 2.32], [2.1, 1.91], [2.0, 1.83], [2.0, 1.82]], "band's_warnings": ["neb_end_point"], "other_bands'_tops_eV": ["3.96", "3.51 (unfinished)", "3.75 (unfinished)", "3.77 (unfinished)"], "proposed_paths_that_gave_no_band": 1, "moved_with_spin": false, "rise_in_the_cell's_pressure_from_start_to_top_GPa": 0.04}}, {"cell": 3, "solution_energy_eV": {"r²SCAN": -0.2, "PBEsol": -0.76, "RPBE": -0.03}, "barrier_eV": {"r²SCAN": 2.05, "PBEsol": 2.11, "RPBE": 1.85}, "top_over_the_element_eV": {"r²SCAN": 1.85, "PBEsol": 1.35, "RPBE": 1.82}, "end_over_start_eV": {"r²SCAN": 1.66, "PBEsol": 1.71, "RPBE": 1.42}, "log10_of_the_hop's_rate_per_s": {"100 °C": {"r²SCAN": -14.7, "PBEsol": -15.7, "RPBE": -12.1, "spread": 3.6}, "400 °C": {"r²SCAN": -2.2, "PBEsol": -2.7, "RPBE": -0.7, "spread": 2.0}}, "in_r²SCAN": {"start's_distance_from_the_void_Å": 1.2, "at_the_start": {"neighbours": {"W": {"count": 9, "shortest_Å": 2.69, "mean_Å": 2.89}}, "charge_e": -0.92, "volume_Å³": 20.5, "moment_μB": 0.0, "atoms_near": "W -1.47 -2.19 -0.54; W 1.68 2.15 -0.01; N 0.33 2.36 1.42; W 1.51 -1.56 -1.84; W 1.20 -2.38 1.10; W -1.33 -1.06 2.35; W -1.23 2.68 0.00; W 0.02 1.92 -2.28; W -2.95 -0.08 0.39; W 2.94 0.07 0.56; N 1.09 0.30 -2.95; N -0.03 0.37 3.20; N -0.93 -2.99 1.33; W -1.29 1.91 2.62; N -1.40 -2.01 -2.54; W 1.49 -0.89 3.15"}, "host_atoms_displaced_over_1_Å_at_the_start": {"N": 3, "W": 2}, "rise_in_the_cell's_pressure_on_insertion_GPa": 0.44, "estimated_change_at_a_relaxed_volume_eV": {"solution_energy": 0.0, "barrier": -0.07}, "at_the_top": {"neighbours": {"W": {"count": 10, "shortest_Å": 2.5, "mean_Å": 2.96}}, "charge_e": -0.83, "volume_Å³": 19.8, "moment_μB": 0.0, "atoms_near": "W 1.88 0.05 -1.65; W -0.34 -0.86 2.37; W -0.21 1.99 -1.60; W -0.61 -2.59 0.04; N -1.84 0.40 2.01; N -1.80 2.04 -0.39; W 2.43 -1.47 0.97; W 1.85 0.73 2.35; W -0.40 -1.45 -2.78; W -0.50 2.02 2.60; W 1.50 2.91 0.77; W -3.06 -1.09 1.04; N -0.92 0.48 -3.29"}, "moving_most_across_the_top": "the guest", "at_the_end": {"neighbours": {"W": {"count": 10, "shortest_Å": 2.56, "mean_Å": 2.92}}, "charge_e": -1.03, "volume_Å³": 20.7, "moment_μB": 0.0}, "jump_Å": 2.88, "neighbours_left_behind": 6, "other_atoms_that_moved_over_1_Å": ["W 1.8", "N 1.0"], "band": [[0.0, 0.0], [0.1, 0.2], [0.2, 0.17], [0.4, 0.44], [1.1, 1.13], [2.1], [2.9, 1.96]], "other_bands'_tops_eV": ["2.39", "2.59", "2.21 (to no well)", "3.38 (unfinished)", "4.00 (unfinished)"], "moved_with_spin": false, "rise_in_the_cell's_pressure_from_start_to_top_GPa": 1.77}}, {"cell": 3, "solution_energy_eV": {"PBEsol": -0.5, "RPBE": 0.18}, "barrier_eV": {"PBEsol": 2.52, "RPBE": 2.56}, "top_over_the_element_eV": {"PBEsol": 2.02, "RPBE": 2.74}, "end_over_start_eV": {"PBEsol": 2.39, "RPBE": 2.48}, "log10_of_the_hop's_rate_per_s": {"100 °C": {"r²SCAN": -22.0, "PBEsol": -21.1, "RPBE": -21.7, "spread": 0.9}, "400 °C": {"r²SCAN": -6.2, "PBEsol": -5.7, "RPBE": -6.0, "spread": 0.5}}, "in_r²SCAN": {"start's_distance_from_the_void_Å": 0.6, "at_the_start": {"neighbours": {"W": {"count": 12, "shortest_Å": 2.59, "mean_Å": 2.88}}, "charge_e": -1.13, "volume_Å³": 18.5, "moment_μB": 0.0}, "host_atoms_displaced_over_1_Å_at_the_start": {"N": 2}, "rise_in_the_cell's_pressure_on_insertion_GPa": 1.11, "estimated_change_at_a_relaxed_volume_eV": {"solution_energy": -0.02, "barrier": -0.01}, "at_the_top": {"neighbours": {"W": {"count": 10, "shortest_Å": 2.57, "mean_Å": 2.83}}, "charge_e": -1.21, "volume_Å³": 19.6, "moment_μB": 0.0, "atoms_near": "W 2.00 1.56 0.39; W -2.52 0.72 0.33; W -0.61 -2.40 0.93; W -0.49 1.81 -1.92; W -1.44 -1.69 -1.55; W 1.95 -1.26 1.56; W 1.60 -2.12 -1.24; W 0.47 1.42 2.55; W -0.86 2.87 0.50; N 0.17 -1.41 2.74; W -1.70 -0.52 2.85; N -3.31 -0.66 -0.92; N 3.36 0.16 1.01"}, "moving_most_across_the_top": "the guest", "at_the_end": {"neighbours": {"W": {"count": 10, "shortest_Å": 2.59, "mean_Å": 2.81}}, "charge_e": -1.22, "volume_Å³": 19.4, "moment_μB": 0.0}, "jump_Å": 2.14, "neighbours_left_behind": 5, "other_atoms_that_moved_over_1_Å": ["N 1.7", "W 1.5"], "band": [[0.0, 0.0], [0.1, 0.49], [0.1, 0.53], [0.1, 0.64], [0.1, 0.86], [0.4, 1.06], [0.8, 1.31], [1.2, 1.74], [1.5, 2.33], [1.8, 2.47], [2.1, 2.39]], "other_bands'_tops_eV": ["3.63 (unfinished)", "4.57 (unfinished)", "5.11 (unfinished)", "2.77 (unfinished)"], "moved_with_spin": false, "rise_in_the_cell's_pressure_from_start_to_top_GPa": 0.31}}], "run_times": ["a search for paths on the learned potential PET-MAD-S 1.6 (101 atoms): 3,574 s on 16 vCPUs (Intel Xeon).", "r²SCAN relaxations and elastic bands in our DFT code, for a guest in a void, 16 runs (101 atoms): 27 to 196 s each on one H100.", "searches for saddles and their ends with a learned potential, and not DFT, 8 runs (101 atoms): 47 to 191 s each on one shared H100.", "a search for paths on the learned potential PET-MAD-S 1.6, 2 runs (101 atoms): 2,397 to 2,917 s each on 4 vCPUs (AMD EPYC).", "searches for lower electronic states, and single points in r²SCAN, PBEsol and RPBE, in our DFT code, 7 runs (100 to 101 atoms): 35 to 128 s each on one H100.", "r²SCAN relaxation of an element's crystal in our DFT code (1 atoms): 7 s on 8 vCPUs (AMD EPYC).", "PBEsol relaxation of an element's crystal in our DFT code (1 atoms): 7 s on 8 vCPUs (AMD EPYC).", "RPBE relaxation of an element's crystal in our DFT code (1 atoms): 7 s on 8 vCPUs (AMD EPYC).", "searches for lower electronic states, and single points in r²SCAN, PBEsol and RPBE, in our DFT code, 3 runs (100 atoms): 28 to 32 s each on one H200."]}